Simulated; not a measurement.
{"formula": "Ag3AlTe4", "space_group": "I-42m", "property": "electric field gradients and quadrupole couplings", "method": {"name": "r²SCAN+rVV10", "program": "dft", "known_error": "In our tests on 74 crystals, 83 quadrupole couplings of various elements lay typically 10% from the measured ones, and within 25% four times in five, though small ones can be far off."}, "notes": ["The gradients are for atoms at rest. Vzz is the tensor's principal value of largest size. A coupling is the size of eQVzz/h, for the isotope's tabulated quadrupole moment Q (Stone, IAEA, INDC(NDS)-0833, 2021). A site's number counts its element's sites in the structure's order.", "Spin–orbit coupling is left out, which can move the gradients at and beside Te. In our tests it moved some heavy elements' by next to nothing, and Bi's in Bi₂Se₃ by over half."], "caution": "Some of these results are doubtful; see the notes after them.", "structure": {"cell": {"a": 6.186, "c": 12.697}, "sites": [["Ag", "2a", 0, 0, 0], ["Ag", "4d", 0, 0.5, 0.25], ["Al", "2b", 0, 0, 0.5], ["Te", "8i", 0.2423, 0.2423, 0.3791]], "relaxed_in": "r²SCAN+rVV10", "starting_structure": "a calculated one from the Alexandria database"}, "values": {"sites": {"Ag1": {"Vzz_1e21_V_per_m2": 1.7, "asymmetry": 0.0}, "Ag2": {"Vzz_1e21_V_per_m2": -1.62, "asymmetry": 0.0}, "Al": {"Vzz_1e21_V_per_m2": -0.12, "asymmetry": 0.0, "Vzz_axis": "along c", "isotope": "27Al", "quadrupole_coupling_size_MHz": 0.415, "highest_NQR_line_MHz": 0.124}, "Te": {"Vzz_1e21_V_per_m2": -6.36, "asymmetry": 0.79}}}, "ground_state": {"method": "r²SCAN+rVV10", "program": "dft", "energy_above_hull_meV_per_atom": 88, "magnetic_order": "none"}, "notes_on_the_results": {"notes": ["By Löwdin's projections, Al's p orbital along the axis of Vzz holds 0.62 electrons, and the two across it 0.62 each on average. These counts move charge from anions to cations, so they compare only between sites with like neighbours, and to about 0.03 electron. In our tests an imbalance of under 0.2 electron followed the gradient poorly.", "At Ag1, Ag2 and Te, a coarser mesh of k-points may change the gradient by up to a quarter, or by 0.04 × 10²¹ V/m² where it is small."]}, "run_times": {"this_property": ["r²SCAN+rVV10 single point with electric field gradients, 2 runs (8 atoms): 22 s (864 k-points) and 30 s (1,600 k-points) on 16 vCPUs (Intel Xeon).", "r²SCAN+rVV10 single point (8 atoms, 392 k-points): 84 s on 4 vCPUs (Intel Xeon).", "Together these used 19 vCPU-minutes."]}}